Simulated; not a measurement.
{"formula": "Nb9Ni4Ge", "space_group": "I4/mcm", "property": "surface energy and work function", "of": {"face": "(1 0 0)", "terminations": ["half a plane of Ni, with Nb at 0.45 Å beneath it as cut", "half a plane of Ni, with Nb at 0.60 Å beneath it as cut"]}, "method": {"name": "r²SCAN on a slab", "program": "dft", "known_error": "In our r²SCAN tests, work functions were 0.2 eV too low on average and up to 0.7 (37 faces of 16 crystals), and five elements' mean surface energies within 21% of measurement; compounds' are untested."}, "notes": ["The slab has no spin, so any moment that Ni would take up at the face is left out.", "The surface stress is rough: in our test on one face of a metal, it went from 0.8 to 1.9 N/m with the mesh and the thickness.", "The cut leaves half of one plane on each side, and a face that ends in a whole plane can have very different values.", "The cut breaks 27.2 Nb–Nb (2.54 to 3.44 Å), 27.2 Nb–Ni (2.73 to 2.83 Å), 6.0 Nb–Ge (2.74 Å) and 3.0 Ni–Ni (2.55 Å) bonds per nm², for the two new faces together.", "The slab's two sides differ, so its energy and stress are their means, and any pair of numbers is in the order of the terminations.", "The slab is bare and stoichiometric. A learned potential (PET-OMat) chose its cut and starting positions, from which r²SCAN relaxed it, with its middle held. A reconstruction may have been missed, and no other thickness was tried."], "structure": {"cell": {"a": 13.134, "c": 5.042}, "sites": [["Nb", "4b", 0, 0.5, 0.25], ["Nb", "16k", 0.0698, 0.2934, 0], ["Nb", "16k", 0.085, 0.8353, 0], ["Ni", "8e", 0.25, 0.25, 0.25], ["Ni", "8h", 0.1306, 0.6306, 0], ["Ge", "4a", 0, 0, 0.25]], "relaxed_in": "r²SCAN", "starting_structure": "a calculated one from the Materials Project", "slab": {"atoms": 112, "thickness_A": 13.1, "surface_cell": {"a": 5.04, "b": 26.27, "gamma": 90.0}}}, "values": {"mean_surface_energy_J_per_m2": 2.73, "work_function_eV": [3.52, 3.85], "mean_tensile_surface_stress_averaged_over_directions_N_per_m": 1.6, "outer_atoms_move_out_from_slab_middle_A": [{"Ni": -0.36}, {"Ni": -0.33}]}, "ground_state": {"method": "r²SCAN", "program": "dft", "energy_above_hull_meV_per_atom": 20, "magnetic_order": "none"}, "notes_on_the_results": {"notes": ["Another cut of this face gives 2.71 J/m², as the mean of its two sides.", "Another cut of this face gives 2.72 J/m²."]}, "run_times": {"this_property": ["The learned potential PET-OMat, first guess at the structure, which DFT may not use (28 atoms): 14 s on 4 vCPUs (Intel Xeon).", "The learned potential PET-OMat, screening and relaxations of candidate slabs, 3 runs (at most 112 atoms): from 58 s (1 face) to 3.3 min (9 faces) on 16 vCPUs (Intel Xeon), summing to 6.6 min.", "r²SCAN relaxation in a fixed cell, 6 runs (cell with vacuum): from 60 s (56 atoms, 24 k-points, 5 steps) to 5.1 min (84 atoms, 16 k-points, 6 steps) on 16 vCPUs (AMD EPYC), summing to 19 min.", "r²SCAN single point, 10 runs: from 74 s (28 atoms, 504 k-points) to 6.1 min (84 atoms, 36 k-points, cell with vacuum) on 16 vCPUs, summing to 32 min.", "Together these used 15 vCPU-hours.", "These runs were for 6 cuts of its faces together."]}}